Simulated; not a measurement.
{"formula": "Li4CoF6", "space_group": "Cmcm", "property": "refractive index and optical absorption", "method": {"name": "r²SCAN+U by independent particles, moved to HSE06's gap, without excitons, local fields, phonons or spin–orbit coupling", "program": "dft", "known_error": "We have no test on magnets, and in our tests on 54 other crystals with direct gaps over 1.2 eV, it missed the refractive index measured below the gap by 3% on average."}, "notes": ["In a magnet one shift for all transitions is crude, and those within an ion's own shell, which colour many such crystals, are missing.", "The onsets share the error of HSE06's gap. In our tests on 44 magnetic insulators of 3d metals, HSE06 missed the measured gap, mostly an edge of absorption, by 0.7 eV on average, and was usually too wide.", "Coordinates of k are in the reciprocal axes of the conventional cell.", "The remaining notes are on the crystal's structure and ground state.", "In our tests on five chlorides and bromides, the gap in r²SCAN with a U was up to 1.5 eV too narrow. We have tested no fluoride, whose gap may be several eV too narrow.", "r²SCAN+U can choose the wrong magnetic order, or give one to a crystal that really has none."], "caution": "The crystal's structure or ground state is in some doubt; see the notes after the results.", "structure": {"cell": {"a": 2.82, "b": 9.385, "c": 14.564}, "sites": [["Li", "8f", 0, 0.104, 0.124], ["Li", "8f", 0, 0.3633, 0.041], ["Co", "4c", 0, 0.8547, 0.25], ["F", "4a", 0, 0, 0], ["F", "4c", 0, 0.1986, 0.25], ["F", "8f", 0, 0.2731, 0.5818], ["F", "8f", 0, 0.4546, 0.1642]], "relaxed_in": "r²SCAN+U (U = 2.3 eV on Co)", "starting_structure": "a calculated one from the Alexandria database"}, "values": {"refractive_index_at_long_wavelengths": 1.46, "electronic_permittivity": 2.13, "refractive_index_at_589_nm": 1.47, "refractive_index_at_589_nm_by_polarisation": {"along a": 1.48, "along b": 1.46, "along c": 1.46}, "birefringence_at_long_wavelengths": 0.017, "birefringence_at_589_nm": 0.018, "abbe_number": 89, "onset_of_direct_absorption_at_1_per_μm_eV": 5.64, "onset_above_band_gap_eV": 0.33, "onset_of_direct_absorption_at_10_per_μm_eV": 8.31, "direct_absorption_at_589_nm_per_μm": 0, "efficiency_of_an_ideal_solar_cell_0.5_μm_thick_by_direct_absorption_percent": 0.0}, "ground_state": {"method": "r²SCAN+U", "program": "dft", "energy_above_hull_meV_per_atom": 37, "magnetic_order": "ferromagnetic", "kind_of_order_is_decided_in_this_method": false}, "notes_on_the_results": {"notes": ["Every transition is moved up by 1.05 eV, which makes the least direct gap 5.44 eV, as in HSE06. The band gap in HSE06 is 5.31 eV, and without phonons nothing is absorbed between the two.", "The transition across r²SCAN+U's least direct gap, at the zone-boundary point k = (0.5, 0.5, 0), is forbidden or nearly so: its Kane energy 2|p|²/m is under 0.01 eV. No transition at that point up to 3.0 eV higher has a mean Kane energy of 1 eV.", "Some polarisation reaches 1 per μm at 5.48 eV, and each has done so by 6.03 eV. But they don't all reach it at once until 7.31 eV. By axis, it is first reached at 5.97 eV along a, 6.02 eV along b and 5.48 eV along c.", "Up to 12 eV, the mean ε₂, smoothed by 0.1 eV, has peaks of 0.81 at 9.2 eV and 0.82 at 10.7 eV.", "The remaining notes are on the crystal's structure and ground state.", "The magnetic order is undecided, since the lowest states are too close to rank with confidence."]}, "run_times": {"this_property": ["HSE06 single point with band energies (22 atoms, 40 k-points, bands at 6 k-points, spin-polarised): 2.3 min on 16 vCPUs (Intel Xeon).", "r²SCAN+U single point with independent-particle optics (22 atoms, 216 k-points, 108-point k-mesh for the optics, 134 bands, k·p interpolation between the k-points, spin-polarised): 61 s on 16 vCPUs (Intel Xeon).", "r²SCAN+U single point with independent-particle optics (22 atoms, 216 k-points, 1 k-point for the optics, 43 empty bands, spin-polarised): 45 s on 16 vCPUs (Intel Xeon).", "Together these used 65 vCPU-minutes."]}}